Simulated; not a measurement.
{"formula": "Zr3NiGe2", "space_group": "Pnma", "property": "orbital make-up of the electronic states", "method": {"name": "r²SCAN, with Löwdin's projections of the states", "program": "our DFT code", "known_error": "In our tests on 61 crystals, our DFT code and VASP agreed within 0.05 eV on a centre and 1 point on a share nine times in ten, but another choice of orbitals often changes a share by 10 to 60% of itself, and typically moves a centre by 0.1 eV, or by 0.3 for an early metal's d and 0.7 for a metal's p."}, "notes": ["Our DFT code projects the states on free atoms' orbitals, made orthogonal by Löwdin's method, and our own script averages over energy, so counts and shares are approximate.", "A shell's centre is the mean energy of the middle 80% of its filled states, over all its element's atoms, and its marks are the means around their 10% and 90% points. Its count includes its share of the bonds, so a formally empty shell has one too.", "Energies are from the Fermi level, and states are counted down to −12 eV, or −17 for Zr 4d, Ge 4s and Ge 4p. A shell may have gaps between its marks, so its centre is a mean and needn't be a level. Weight in a distant band can pull a mark far out, and the centre too.", "Densities of states are of both spins, and are converged to about 5%, except beside narrow peaks and in dips. Those at the Fermi level are averaged over about 0.1 eV, so beside a steep edge they take in its tail.", "The rest of the states lies in shells that aren't named, such as most elements' outer s, or in no orbital, as between the atoms. Most metals' empty p shells aren't projected on, so their neighbours' counts and shares take in part of that weight."], "structure": {"cell": {"a": 10.764, "b": 3.896, "c": 10.48}, "sites": [["Zr", "4c", 0.0464, 0.25, 0.1222], ["Zr", "4c", 0.2087, 0.25, 0.8088], ["Zr", "4c", 0.3788, 0.25, 0.0653], ["Ni", "4c", 0.1388, 0.25, 0.3596], ["Ge", "4c", 0.308, 0.25, 0.509], ["Ge", "4c", 0.4794, 0.25, 0.8144]], "relaxed_in": "r²SCAN", "starting_structure": "a calculated one from the Alexandria database"}, "values": {"filled_shells": {"Zr 4d": {"electrons_per_atom": 3.1, "centre_eV": -2.01, "lower_mark_eV": -5.7, "upper_mark_eV": -0.3}, "Ni 3d": {"electrons_per_atom": 8.8, "centre_eV": -2.36, "lower_mark_eV": -3.6, "upper_mark_eV": -1.0}, "Ge 4s": {"electrons_per_atom": 1.3, "centre_eV": -9.15, "lower_mark_eV": -9.9, "upper_mark_eV": -6.6}, "Ge 4p": {"electrons_per_atom": 3.2, "centre_eV": -2.97, "lower_mark_eV": -4.8, "upper_mark_eV": -1.1}}, "states_at_the_fermi_level_per_eV_per_atom": 0.56, "mean_states_per_eV_per_atom_in_ranges_from_the_fermi_level": {"−1.5 to 0 eV": 0.78, "−0.3 to 0 eV": 0.71, "0 to 0.3 eV": 0.52, "0 to 1.5 eV": 0.53}, "shares_at_the_fermi_level_percent": {"Zr 4d": 69, "Ni 3d": 18, "Ge 4p": 7, "the rest": 6}, "states_at_the_fermi_level_per_eV_per_atom_of_its_element": {"Zr 4d": 0.77, "Ni 3d": 0.6, "Ge 4s": 0.007, "Ge 4p": 0.12}}, "ground_state": {"method": "r²SCAN", "program": "our DFT code", "energy_above_hull_meV_per_atom": 31, "magnetic_order": "none"}, "notes_on_the_results": {"notes": ["Within 1.5 eV of the Fermi level the density of states, per eV and atom and averaged over about 0.1 eV, is highest (1.07) at −1.35 eV. Within 1.5 eV of the Fermi level it is lowest (0.38) at +1.20 eV."]}, "run_times": {"this_property": ["Our DFT code, r²SCAN single point with density of states (24 atoms, 144 k-points, 714-point k-mesh for the density of states): 2.6 min on 16 vCPUs (Intel Xeon)."]}}